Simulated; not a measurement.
{"formula": "Tl2Cr2O7", "space_group": "P-1", "property": "orbital make-up of the electronic states", "method": {"name": "r²SCAN, with Löwdin's projections of the states", "program": "our DFT code", "known_error": "In our tests on 61 crystals, our DFT code and VASP agreed within 0.05 eV on a centre and 1 point on a share nine times in ten, but another choice of orbitals often changes a share by 10 to 60% of itself, and typically moves a centre by 0.1 eV, or by 0.3 for an early metal's d and 0.7 for a metal's p."}, "notes": ["Our DFT code projects the states on free atoms' orbitals, made orthogonal by Löwdin's method, and our own script averages over energy, so counts and shares are approximate.", "A shell's centre is the mean energy of the middle 80% of its filled states, over all its element's atoms, and its marks are the means around their 10% and 90% points. Its count includes its share of the bonds, so a formally empty shell has one too.", "What a shell has below the lowest energy that is counted, as in the 2s bands of N, O and F, is left out, so its count can be short.", "Energies are from the valence-band top, and states are counted down to −12 eV, or −17 for Tl 6s. A shell may have gaps between its marks, so its centre is a mean and needn't be a level. Weight in a distant band can pull a mark far out, and the centre too.", "The shares of the highest filled and the lowest empty state are means over any states that are degenerate with them. Those within 0.3 eV can differ, since a flatter band nearby can outweigh that state.", "The rest of the states lies in shells that aren't named, such as most elements' outer s, or in no orbital, as between the atoms. Most metals' empty p shells aren't projected on, so their neighbours' counts and shares take in part of that weight.", "These states are calculated without spin–orbit coupling, which would split Tl 6p.", "The remaining notes are on the crystal's structure and ground state.", "The gap in r²SCAN is typically 20 to 30% too narrow, by our tests."], "values": {"filled_shells": {"Tl 6s": {"electrons_per_atom": 1.9, "centre_eV": -2.07, "lower_mark_eV": -5.0, "upper_mark_eV": -0.3}, "Tl 6p": {"electrons_per_atom": 0.4, "centre_eV": -3.27, "lower_mark_eV": -4.7, "upper_mark_eV": -1.0}, "Cr 3d": {"electrons_per_atom": 3.9, "centre_eV": -4.02, "lower_mark_eV": -5.1, "upper_mark_eV": -2.5}, "O 2p": {"electrons_per_atom": 4.6, "centre_eV": -2.57, "lower_mark_eV": -4.7, "upper_mark_eV": -0.8}}, "shares_within_0.3_eV_of_the_valence_band_top_percent": {"O 2p": 56, "Tl 6s": 37, "Cr 3d": 4, "Tl 6p": 1, "the rest": 2}, "shares_within_0.3_eV_of_the_conduction_band_bottom_percent": {"Cr 3d": 56, "O 2p": 35, "Tl 6p": 5, "the rest": 3}, "shares_of_the_highest_filled_state_percent": {"O 2p": 55, "Tl 6s": 41, "Cr 3d": 2, "Tl 6p": 1, "the rest": 1}, "shares_of_the_lowest_empty_state_percent": {"Cr 3d": 58, "O 2p": 32, "Tl 6p": 7, "the rest": 2}}, "structure": {"cell": {"a": 7.302, "b": 7.454, "c": 7.689, "alpha": 109.15, "beta": 91.57, "gamma": 109.14}, "sites": [["Tl", "2i", 0.1204, 0.0077, 0.2539], ["Tl", "2i", 0.3098, 0.5848, 0.7331], ["Cr", "2i", 0.1973, 0.5149, 0.247], ["Cr", "2i", 0.4205, 0.1243, 0.7785], ["O", "2i", 0.025, 0.3291, 0.0949], ["O", "2i", 0.1006, 0.6575, 0.3887], ["O", "2i", 0.2652, 0.1551, 0.6473], ["O", "2i", 0.3117, 0.425, 0.3618], ["O", "2i", 0.3249, 0.0871, 0.9549], ["O", "2i", 0.365, 0.6533, 0.1344], ["O", "2i", 0.4816, 0.9338, 0.6656]], "relaxed_in": "r²SCAN", "starting_structure": "a measured one from the Crystallography Open Database"}, "ground_state": {"method": "r²SCAN", "program": "our DFT code", "energy_above_hull_meV_per_atom": 0, "magnetic_order": "none"}, "run_times": {"this_property": ["Our DFT code, r²SCAN single point with density of states (22 atoms, 4×4×4 k-mesh, 576-point k-mesh for the density of states): 79 s on 16 vCPUs (AMD EPYC)."]}}